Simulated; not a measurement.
{"formula": "K2LiCdCl5", "space_group": "Cmc2_1", "property": "band gap", "method": {"name": "HSE06, without phonons or spin–orbit coupling, but for the values that name the coupling", "program": "dft"}, "notes": ["Coordinates of k are in the reciprocal axes of the conventional cell."], "structure": {"cell": {"a": 4.037, "b": 17.561, "c": 12.661}, "sites": [["K", "4a", 0, 0.1057, 0], ["K", "4a", 0, 0.1289, 0.3716], ["Li", "4a", 0, 0.4439, 0.2404], ["Cd", "4a", 0, 0.2091, 0.6623], ["Cl", "4a", 0, 0.0606, 0.6446], ["Cl", "4a", 0, 0.2846, 0.0232], ["Cl", "4a", 0, 0.3088, 0.3036], ["Cl", "4a", 0, 0.353, 0.6812], ["Cl", "4a", 0, 0.5016, 0.4001]], "relaxed_in": "r²SCAN+rVV10", "starting_structure": "a calculated one from the Alexandria database"}, "values": {"band_gap_eV": 5.17, "gap_type": "direct", "valence_top_at": "Γ", "conduction_bottom_at": "Γ", "least_direct_gap_eV": 5.17, "band_gap_with_spin_orbit_eV": 5.16}, "ground_state": {"method": "r²SCAN+rVV10", "program": "dft", "energy_above_hull_meV_per_atom": 12, "band_gap_eV": 4.32, "magnetic_order": "none"}, "notes_on_the_results": {"notes": ["The valence bands are as high at the zone-boundary point k = (0, 1, 0), to within 0.01 eV.", "The gap with spin–orbit coupling is HSE06's, less the 0.01 eV that the coupling takes from the gap in r²SCAN on this structure."], "on_the_method": {"known_error": "In our tests on ten ionic halides to which it gave 4 to 6 eV, HSE06 was 1.1 to 2.6 eV narrower than the measured band gap."}}, "run_times": {"this_property": ["HSE06 single point with band energies (18 atoms, 20 k-points, bands at 5 k-points): 46 s on 16 vCPUs (Intel Xeon).", "r²SCAN single point (18 atoms, 24 k-points): 16 s on 4 vCPUs (Intel Xeon).", "r²SCAN single point (18 atoms, 120 k-points): 25 s on 16 vCPUs (Intel Xeon).", "r²SCAN single point with band energies (18 atoms, 24 k-points, bands at 48 k-points): 21 s on 16 vCPUs (Intel Xeon).", "r²SCAN single point with band energies (18 atoms, 24 k-points, bands at 8 k-points): 40 s on 4 vCPUs (Intel Xeon).", "r²SCAN+SOC single point with band energies (18 atoms, 24 k-points, with a search for the band edges over many further k-points): 2.6 min on 16 vCPUs (Intel Xeon).", "Together these used 71 vCPU-minutes.", "Of these, the runs added for a study of the band edges with spin–orbit coupling (methods run: r²SCAN, r²SCAN+SOC) used 58 vCPU-minutes.", "A calculation may also rest on runs that weren't added for it."]}}